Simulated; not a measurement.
{"formula": "Bi", "space_group": "R-3m", "property": "the elastic constants, and the bulk, shear and Young's moduli", "method": {"name": "small strains, starting from the crystal as relaxed in r²SCAN+rVV10", "program": "our DFT code", "run_in": "r²SCAN+rVV10", "as_run": ["Our DFT code strained the relaxed crystal, in r²SCAN+rVV10."], "by_quantity": ["bulk modulus: r²SCAN+rVV10, Hill's mean"], "in_general": "The cell is strained slightly along each independent direction, its atoms are relaxed, and the elastic constants are read from the stresses, in the ground state's own method and magnetic order. The moduli are Hill's means for a dense polycrystal at 0 K. They say how a perfect crystal gives at first, and nothing of when it yields or breaks. Our DFT code, VASP or ABINIT gives the forces and stresses, and our own scripts fit the constants to them. Outside our DFT code they also relax the atoms, and they correct VASP's stress for its cutoff."}, "notes": ["Our DFT code strained the relaxed crystal, in r²SCAN+rVV10."], "caution": "Some of these results are doubtful; see the notes after them.", "structure": {"cell": {"a": 4.52, "c": 12.04}, "sites": [["Bi", "6c", 0, 0, 0.2337]], "relaxed_in": "r²SCAN+rVV10", "starting_structure": "a measured one from the Crystallography Open Database"}, "values": {"bulk_modulus_in_GPa": 35, "shear_modulus_in_GPa": 17, "Young's_modulus_in_GPa": 44}, "notes_on_the_results": {"notes": ["Elastic constants in GPa (atoms relaxed under strains of about 2%, x along a and y in the plane of a and b): C₁₁ = 80.5, C₁₂ = 25.3, C₁₃ = 24.0, C₃₃ = 34.4, C₄₄ = 16.4, C₁₄ = −10.8.", "A polycrystal, by Hill's mean: bulk modulus 34.8 GPa, shear modulus 17.2 GPa, Young's modulus 44.3 GPa, Poisson's ratio 0.29. The crystal is so anisotropic that the mean is only a rough guide, since Reuss's and Voigt's bounds put the shear modulus between 14.2 and 20.2 GPa."]}, "run_times": {"this_calculation": ["Our DFT code, r²SCAN+rVV10 relaxation in a fixed cell for the elastic constants, 4 runs (2 atoms, 18×18×18 k-mesh, 4 steps): 34 to 59 s each on 16 vCPUs (AMD EPYC), summing to 3.1 min."]}}